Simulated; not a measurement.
{"what": "The passage of one Sb atom through graphene with a single C vacancy whose 3 rim atoms are replaced by N.", "series": ["Metals through graphene with a single C vacancy whose 3 rim atoms are replaced by N (the metal changes)", "Sb through openings in graphene (the opening changes)"], "method": "Plane-wave PAW DFT in our DFT code, with a smooth cutoff about 510 eV, Gaussian smearing of 0.05 eV, a dipole correction and a search for lower electronic states at each minimum and top. Structures, and every value that names no other method, are from r²SCAN+rVV10 on a shifted 2×2 k-mesh, at its own lattice constant. The values of HSE06+rVV10, rev-vdW-DF2, RPBE are single points at those structures, and not their own minima or saddles. HSE06's rVV10 has our DFT code's own fitted damping. RPBE has no dispersion. Each value under energies includes the change that r²SCAN+rVV10 gave on a shifted 4×4 k-mesh. The periodic cell is neutral, with one guest, and the sheet free-standing, with no substrate, metal film or field. Energies are static, with no zero-point or thermal terms, and with collinear spin and no spin–orbit coupling.", "search": "The learned potential PET-MAD-S 1.6 proposed the structures: it dropped the atom on up to ten spots of each face (or of one, where they're alike) and put it at 16 random places in the sheet, all within 2.3 Å of the defect's middle, and relaxed 15 ways through, of which 1 had its minima relaxed in DFT. The minima and tops given here were then relaxed in r²SCAN+rVV10, with every atom free and the cell fixed, the tops by a climbing elastic band. The atom was also dropped into the widest channel in r²SCAN+rVV10 itself. The path is the lowest over all those hops, which may be joined through copies by symmetry. Hops that looked far lower than the highest weren't climbed. No path was tried on which the atom stays behind in place of one of the sheet's, so a lower route may exist.", "lab_check": "The barriers are unchecked, as we found no measured one for a metal's passage through a known opening. Against related measurements, mostly on supported sheets or bulk crystals, r²SCAN+rVV10 missed two of our marks. Taking a top under the free atom's energy plus 0.3 eV as passable, it gave 4 of 5 reported outcomes (3 of them inferred with DFT's help), but not the only one that was blocked, Au at bilayer silica. For K on graphene it gave a binding 46% (0.46 eV) stronger, and a height just over 7% lower, than those on graphite, against marks of 25% and 7%. It met our marks on 6 bond lengths in graphene's holes (1.2% off on average; 4 are EXAFS fits of N-doped carbon powders) and on adatoms' sites and magnetism (5 of 6 right, but not Co's site).", "known_errors": "The search can miss a lower path or minimum. A second one, with other random starts and twice the effort, moved 5 of 58 random cases' barriers by over 0.1 eV: one down by 0.4 eV (53%), and four up by 8 to 14%. Another learned potential led DFT to a barrier over 0.1 eV lower in 2 of 27 (by 4 to 5%), and to such a deeper minimum in 1 of 28 (by 7% of its binding). Cells about twice as large moved 10 barriers by 0.05 eV on average (1.5% of their mean, but 45% of the smallest), and their binding energies by up to 7%, though the cases that depend most on the k-mesh weren't among them. In 4 cases VASP, on the same structures, differed by up to 0.02 eV in the barrier (at most 8%) and up to 0.13 eV in the binding energy (29% of that one).", "definitions": "A minimum counts if the guest has pulled none of the sheet's atoms from its place and lies within 3.1 Å of the defect's axis, or else only where no other was found. A landing is the lowest such one that an atom dropped from that side relaxed into, which can lie within the sheet, or at which the proposed paths stopped at over 0.5 Å from the middle on that side, if the way from there has the same top. A barrier is the path's top over that landing, so it leaves out the energy to get away again afterwards. The binding energy is the free atom's and the empty sheet's, less that of the deepest minimum that counts, which needn't lie on the path. A height is over the sheet's middle plane, as that lies about the atom. The solid metal is rhombohedral Sb.", "empty_sheet": {"cell": "N3C68", "unstrained_lattice_constant_A": 2.455, "faces_are_alike": true, "widest_straight_channel_radius_to_the_nuclei_A": 1.5, "buckling_A": 0.37, "cell_moment_muB": {"r²SCAN+rVV10": 1.0, "HSE06+rVV10": 1.0, "rev-vdW-DF2": 0.68, "RPBE": 0.87}, "work_function_of_the_upper_face_eV": 4.62, "about": "This is the lowest form that was found from starts near the plain cut. One whose atoms have hopped to other sites could be lower.", "largest_move_as_the_opening_relaxed_A": 0.21}, "free_atom_moment_muB": {"r²SCAN+rVV10": 3.0, "HSE06+rVV10": 3.0, "rev-vdW-DF2": 3.0, "RPBE": 3.0}, "outcome": "In r²SCAN+rVV10 the cell's moment is 2 μB at the upper landing and 0 at the top, so the barrier assumes that the spin changes freely on the way.", "energies": {"barrier_from_above_eV": {"r²SCAN+rVV10": 4.54, "HSE06+rVV10": 4.56, "rev-vdW-DF2": 4.53, "RPBE": 4.4}, "binding_energy_eV": {"r²SCAN+rVV10": 2.44, "HSE06+rVV10": 2.49, "rev-vdW-DF2": 2.61, "RPBE": 1.64}, "top_over_the_free_atom_eV": {"r²SCAN+rVV10": 2.1, "HSE06+rVV10": 2.07, "rev-vdW-DF2": 1.92, "RPBE": 2.76}, "deepest_minimum_over_the_solid_metal_eV": {"r²SCAN+rVV10": 0.35}, "top_over_the_solid_metal_eV": {"r²SCAN+rVV10": 4.89}, "deepest_minimum_over_an_adatom_on_the_perfect_sheet_eV": {"r²SCAN+rVV10": -2.27, "HSE06+rVV10": -2.3, "rev-vdW-DF2": -2.43, "RPBE": -1.73}, "top_over_an_adatom_on_the_perfect_sheet_eV": {"r²SCAN+rVV10": 2.27, "HSE06+rVV10": 2.26, "rev-vdW-DF2": 2.1, "RPBE": 2.67}}, "agreement": {"barrier_from_above": "The 4 functionals span 0.16 eV (4% of r²SCAN+rVV10's value), and agree on the sign.", "binding_energy": "The 4 functionals span 0.97 eV (40% of r²SCAN+rVV10's value), and agree on the sign.", "top_over_the_free_atom": "The 4 functionals span 0.84 eV (40% of r²SCAN+rVV10's value), and agree on the sign."}, "rates": {"about": "log₁₀ of the passages a second of an atom at the upper landing, by Arrhenius's law with an assumed, and not calculated, attempt frequency of 10¹³ per second. It leaves out getting away on the far side, and the atom's leaving by easier ways.", "at_100_C": {"r²SCAN+rVV10": -48.3, "HSE06+rVV10": -48.6, "rev-vdW-DF2": -48.2, "RPBE": -46.4, "spread_in_decades": 2.2}, "at_400_C": {"r²SCAN+rVV10": -21.0, "HSE06+rVV10": -21.1, "rev-vdW-DF2": -20.9, "RPBE": -19.9, "spread_in_decades": 1.2}}, "landing_from_above": {"height_A": 1.67, "nearest_neighbours_A": {"N": [2.15, 2.15, 2.17]}, "guest_hirshfeld_moment_muB": 0.8, "guest_bader_charge_e": 1.15, "largest_move_of_a_sheet_atom_A": 0.51, "cell_moment_muB": {"r²SCAN+rVV10": 2.0, "HSE06+rVV10": 2.0, "rev-vdW-DF2": 1.96, "RPBE": 1.99}, "work_function_of_the_upper_face_eV": 3.87}, "top_of_the_path": {"height_A": 0.09, "nearest_neighbours_A": {"N": [1.99, 2.03, 2.04], "C": [2.0, 2.19]}, "guest_hirshfeld_moment_muB": 0.0, "guest_bader_charge_e": 1.95, "sheet_bonds_opened": ["C–N from 1.33 to 2.85 Å"], "largest_move_of_a_sheet_atom_A": 1.98, "cell_moment_muB": {"r²SCAN+rVV10": 0.0, "HSE06+rVV10": 0.0, "rev-vdW-DF2": 0.0, "RPBE": 0.0}, "work_function_of_the_upper_face_eV": 4.15, "energy_of_bending_the_sheet_alone_eV": 5.68}, "path": {"about": "From above to below, in r²SCAN+rVV10, without the finer mesh. Energies count from the landing from above, and the images' include the smearing's entropy.", "steps": [{"minimum_eV": 0.0, "height_A": 1.67, "nearest_neighbours_A": {"N": [2.15, 2.15, 2.17]}}, {"hop": "climbed", "top_eV": 4.53, "images_height_A": [1.67, 1.6, 1.35, 1.05, 0.09, -0.89, -1.21], "images_eV": [0.0, 0.22, 1.01, 3.35, 4.53, 2.51, 2.08], "images_cell_moment_muB": [2.0, 2.0, 2.0, 0.0, 0.0, 0.0, 0.0]}, {"minimum_eV": 2.08, "height_A": -1.21, "nearest_neighbours_A": {"N": [1.99, 2.26, 2.29], "C": [2.22]}}, {"hop": "climbed", "top_eV": 3.12, "images_height_A": [-1.21, -1.45, -1.58, -1.67, -1.67], "images_eV": [2.08, 3.12, 1.55, 0.09, 0.0], "images_cell_moment_muB": [0.0, 2.0, 2.0, 2.0, 2.0]}, {"minimum_eV": 0.0, "height_A": -1.67, "nearest_neighbours_A": {"N": [2.15, 2.15, 2.17]}}], "crosses_this_far_from_the_axis_A": 0.7}, "structures": {"about": "Cartesian positions in Å, from r²SCAN+rVV10, of the guest and of 24 of the sheet's atoms about its way.", "cell": [[14.728, 0.0, 0.0], [-7.364, 12.755, 0.0], [0.0, 0.0, 14.0]], "empty": ["N 1.30 -0.75 -0.04", "C -1.17 2.14 -0.05", "N -0.01 1.50 -0.17", "C -1.22 3.56 -0.01", "C 1.27 -2.08 0.02", "C 2.47 -2.84 0.02", "C 2.44 -0.06 -0.05", "C 3.70 -0.72 -0.03", "C 1.16 2.13 -0.10", "C 2.41 1.39 -0.09", "C 0.00 4.27 -0.02", "C 1.22 3.56 -0.03", "C 3.70 -2.13 0.00", "C 3.64 2.10 -0.06", "C -3.69 -0.72 0.01", "C -3.69 -2.13 0.02", "C -2.47 -2.83 0.03", "C -2.44 -0.05 0.07", "N -1.30 -0.74 0.20", "C -3.65 2.10 0.01", "C -2.41 1.39 0.01", "C 0.00 -4.20 0.05", "C -1.26 -2.08 0.10", "C 0.00 -2.78 0.07"], "landing_from_above": ["Sb 0.00 -0.01 1.88", "N 1.32 -0.76 0.36", "C -1.20 2.15 0.16", "N 0.00 1.52 0.34", "C -1.23 3.56 0.02", "C 1.26 -2.12 0.17", "C 2.47 -2.84 0.03", "C 2.47 -0.03 0.17", "C 3.70 -0.71 0.03", "C 1.20 2.15 0.16", "C 2.42 1.40 0.14", "C 0.00 4.27 0.00", "C 1.23 3.56 0.02", "C 3.70 -2.13 0.00", "C 3.66 2.11 0.04", "C -3.70 -0.71 0.03", "C -3.70 -2.13 0.00", "C -2.47 -2.84 0.03", "C -2.47 -0.03 0.17", "N -1.32 -0.76 0.36", "C -3.66 2.11 0.04", "C -2.42 1.40 0.14", "C 0.00 -4.23 0.04", "C -1.26 -2.12 0.17", "C 0.00 -2.80 0.15"], "top_of_the_path": ["Sb -0.03 0.72 -0.43", "N 1.40 -0.74 -0.51", "C -1.42 2.10 -0.09", "N 0.62 1.71 -2.03", "C -1.26 3.50 -0.14", "C 1.27 -2.08 -0.25", "C 2.47 -2.83 -0.14", "C 2.59 -0.03 -0.49", "C 3.75 -0.73 -0.19", "C 1.45 2.20 -1.06", "C 2.59 1.40 -0.59", "C 0.00 4.19 -0.32", "C 1.28 3.55 -0.51", "C 3.71 -2.14 -0.10", "C 3.74 2.12 -0.23", "C -3.77 -0.74 0.34", "C -3.73 -2.15 0.25", "C -2.49 -2.82 0.12", "C -2.58 -0.03 0.20", "N -1.41 -0.71 -0.02", "C -3.77 2.12 0.33", "C -2.58 1.40 0.21", "C -0.01 -4.19 -0.01", "C -1.29 -2.08 -0.01", "C -0.01 -2.74 -0.11"]}, "run_times": ["relaxation with r²SCAN+rVV10 in our DFT code (2 atoms): 4 s on 8 vCPUs (AMD EPYC).", "starting structures, relaxed by the learned potential PET-MAD-S 1.6 (71 atoms): 63 s on 4 vCPUs (AMD EPYC).", "r²SCAN+rVV10 relaxations in our DFT code, with searches for lower electronic states, 8 runs (71 to 72 atoms): 146 to 652 s each on 16 vCPUs (AMD EPYC, Intel Xeon).", "a search for resting places and paths, by the learned potential PET-MAD-S 1.6 (72 atoms): 761 s on 8 vCPUs (AMD EPYC).", "r²SCAN+rVV10 climbing elastic band in our DFT code, with a search for lower electronic states at its top, 2 runs (72 atoms): 1,596 to 2,018 s each on 16 vCPUs (AMD EPYC).", "single points in our DFT code, with searches for lower electronic states, by r²SCAN+rVV10, rev-vdW-DF2, RPBE, 4 runs (1 to 72 atoms): 46 to 1,043 s each on 16 vCPUs (AMD EPYC, Intel Xeon).", "HSE06+rVV10 single point in our DFT code, started from r²SCAN+rVV10's, with searches for lower electronic states, 3 runs (71 to 72 atoms): 35 to 43 s each on one H200.", "single points in our DFT code, with searches for lower electronic states, by r²SCAN+rVV10 (71 atoms): 225 s on 16 vCPUs (AMD EPYC).", "HSE06+rVV10 single point in our DFT code, started from r²SCAN+rVV10's, with searches for lower electronic states (1 atoms): 23 s on one H100.", "r²SCAN+rVV10 relaxation of the solid metal in our DFT code (2 atoms): 12 s on 8 vCPUs (AMD EPYC)."]}